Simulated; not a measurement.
{"formula": "LaY2TaO7", "space_group": "Cmcm", "property": "electronic permittivity and Born charges", "method": {"name": "HSE06 perturbation theory, with the ions held, on the structure from r²SCAN", "program": "dft", "known_error": "In our tests of HSE06 on 19 crystals without moments, the electronic permittivity was typically 2% from the measured one, and at worst 35% too low."}, "notes": ["The indices and the reflectance, at normal incidence, hold well below the gap and above the vibrations, and the polarisability is by Clausius and Mossotti's relation. A single permittivity is a mean over directions, and the single index and the reflectance follow from the mean electronic permittivity. The principal indices are listed lowest first, and the birefringence is their spread.", "Tensors have x along a and y in the plane of a and b, and a Born tensor is that of the atom at its site's listed position, with a row for each direction of the field. An element's sites are numbered in the structure's order.", "The structure's stability wasn't tested in HSE06.", "The values leave out spin–orbit coupling.", "The remaining notes are on the crystal's structure and ground state.", "In a wide-gap oxide of Ti, V, Nb, Ta, Mo or W, the gap in r²SCAN is typically 0 to 15% below the measured edge of absorption, by our tests."], "caution": "Some of these results are doubtful; see the notes after them.", "values": {"electronic_permittivity": 4.04, "refractive_index": 2.01, "principal_refractive_indices": [1.993, 2.008, 2.028], "birefringence": 0.035, "reflectance_below_the_gap": 0.113, "electronic_polarisability_Å3_per_formula_unit": 18.2, "electronic_permittivity_tensor": [[4.11, 0, 0], [0, 4.03, 0], [0, 0, 3.97]], "born_charges_e": [{"site": "La", "mean": 4.05, "tensor": [[3.99, 0, 0], [0, 3.7, 0.02], [0, -0.02, 4.46]]}, {"site": "Y", "mean": 3.94, "tensor": [[3.86, -0.02, 0], [0.28, 4.22, 0], [0, 0, 3.73]]}, {"site": "Ta", "mean": 6.73, "tensor": [[7.21, 0, 0], [0, 6.45, -0.42], [0, -0.98, 6.51]]}, {"site": "O1", "mean": -2.69, "tensor": [[-2.83, 0, 0], [0, -2.8, 0], [0, 0, -2.43]]}, {"site": "O2", "mean": -2.74, "tensor": [[-1.58, 0, 0], [0, -1.98, 0], [0, 0, -4.67]]}, {"site": "O3", "mean": -2.66, "tensor": [[-2.82, 0, 0], [0, -2.52, 0], [0, 0, -2.64]]}, {"site": "O4", "mean": -2.64, "tensor": [[-2.92, 1.06, -0.16], [1.01, -2.82, 0.2], [-0.28, 0.32, -2.17]]}]}, "structure": {"cell": {"a": 7.535, "b": 10.581, "c": 7.6}, "sites": [["La", "4a", 0, 0, 0], ["Y", "8g", 0.2333, 0.266, 0.25], ["Ta", "4b", 0, 0.5, 0], ["O", "4c", 0, 0.1451, 0.25], ["O", "4c", 0, 0.4384, 0.25], ["O", "4c", 0, 0.8614, 0.25], ["O", "16h", 0.1919, 0.3741, 0.5317]], "relaxed_in": "r²SCAN", "starting_structure": "a guess, made by putting other elements into another crystal's structure, and relaxing or resizing it with learned potentials"}, "ground_state": {"method": "r²SCAN", "program": "dft", "energy_above_hull_meV_per_atom": 0, "magnetic_order": "none"}, "notes_on_the_results": {"notes": ["Those differ slightly, which adds to the error of any difference between the runs, and can by itself fail a check.", "The field's k-mesh was a little too coarse. So HSE06's response is corrected by two thirds of the change that r²SCAN shows from that mesh to a converged one, since HSE06's electronic permittivity changed by about that share in our tests. Uncorrected, the mean electronic permittivity is 3.98."]}, "run_times": {"this_property": ["HSE06 single point (22 atoms, 8 k-points): 11 s on 16 vCPUs (AMD EPYC).", "HSE06 DFPT permittivity and Born charges with their ground state (22 atoms, 8 k-points): 7.4 min on 16 vCPUs (AMD EPYC).", "r²SCAN DFPT permittivity and Born charges with their ground state (22 atoms, 8 k-points): 2.0 min on 4 vCPUs (AMD EPYC).", "r²SCAN DFPT permittivity and Born charges with their ground state (22 atoms, 36 k-points, further k-points of its own for the field's response): 17 s on 16 vCPUs (AMD EPYC).", "Together these used 2.2 vCPU-hours."]}}